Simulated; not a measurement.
{"formula": "Tl3PuS3", "space_group": "P2_1/m", "property": "magnetic ground state among collinear orders", "method": {"name": "r²SCAN+rVV10", "program": "dft", "known_error": "On compounds of Ce, Yb and the actinides in our tests, it told rightly whether a magnet has a net moment or is an antiferromagnet in 29 of 41, and gave moments to 30 of 43 that have no magnetic order."}, "notes": ["The moments are spins alone, and a site's is that within a sphere whose radius is about 0.4 of its atom's shortest bond.", "A label such as S1 counts that element's sites, in the structure's order.", "The values with spin–orbit coupling rest on a further run, with no atom moved and the spins started along c. All the others leave it out. A small change in an actinide's spin doesn't show that the coupling matters little.", "A partly filled 5f shell has several states in r²SCAN, and a calculation can end in one that is up to 0.1 eV per atom above the lowest, with another gap and another ranking of the magnetic orders.", "The moments on plutonium are the spins alone, without the orbital moment, which opposes the spin and is usually as large or larger. The real moments on plutonium, and their order, may be quite different, or they may vanish. With five 5f electrons plutonium's real moment is about 1 μB at most, and with six it is zero, so a larger spin here doesn't mean a larger real moment.", "r²SCAN puts the filled 5f levels of plutonium too high and the empty ones too low, so the real gap may be much wider than r²SCAN's.", "The ground state's two gaps alone don't show whether spin–orbit coupling has inverted the bands.", "With spin–orbit coupling a gap in r²SCAN+rVV10 is usually too narrow, unless the bands are inverted, so it needn't be nearer the real one than the gap without."], "caution": "Some of these results are doubtful; see the notes after them.", "structure": {"cell": {"a": 8.497, "b": 4.136, "c": 11.75, "beta": 97.42}, "sites": [["Tl", "2e", 0.105, 0.25, 0.3521], ["Tl", "2e", 0.1811, 0.25, 0.8555], ["Tl", "2e", 0.6683, 0.25, 0.884], ["Pu", "2e", 0.6117, 0.25, 0.3825], ["S", "2e", 0.1676, 0.25, 0.6037], ["S", "2e", 0.6117, 0.25, 0.6198], ["S", "2e", 0.577, 0.25, 0.1459]], "relaxed_in": "r²SCAN+rVV10", "starting_structure": "a calculated one from the Alexandria database"}, "values": {"magnetic_order": "ferromagnetic", "kind_of_order_is_decided_in_this_method": false, "net_moment_μB_per_formula_unit": 5.0, "magnetisation_T": 0.28, "site_moments_μB": {"Pu": 4.7, "S1": -0.04, "S2": -0.05}, "with_spin_orbit": {"sizes_of_spin_moments_μB": {"Pu": 4.49}, "net_spin_moment_μB_per_formula_unit": 4.83}, "without_it_on_the_same_k_points": {"sizes_of_spin_moments_μB": {"Pu": 4.7}, "net_spin_moment_μB_per_formula_unit": 5.0}, "list_of_orders": [{"order": "parallel spins", "energy_meV_per_magnetic_atom": 0}, {"order": "spins opposed in none of the Pu–Pu pairs at 4.11 Å, none at 7.12 Å and all at 9.18 Å", "energy_meV_per_magnetic_atom": 0.2}, {"order": "spins opposed in none of the Pu–Pu pairs at 4.11 Å, all at 7.12 Å and none at 9.18 Å", "energy_meV_per_magnetic_atom": 0.5}, {"order": "spins opposed in none of the Pu–Pu pairs at 4.11 Å, all at 7.12 Å and all at 9.18 Å", "energy_meV_per_magnetic_atom": 0.6}, {"order": "spins opposed in all of the Pu–Pu pairs at 4.11 Å, none at 7.12 Å and none at 9.18 Å", "energy_meV_per_magnetic_atom": 5.2}]}, "ground_state": {"method": "r²SCAN+rVV10", "program": "dft", "energy_above_hull_meV_per_atom": 0}, "notes_on_the_results": {"notes": ["By their coarse meshes of k-points, the list's energies can be several meV off.", "The magnetic order is undecided, since the lowest states are too close to rank with confidence. One of them has opposed spins and no net moment, and the values are for another.", "This is the lowest state found from 14 collinear starts. The list's distances and energies, per Pu, are from rougher runs with fewer k-points, on the structure relaxed from parallel spins. With the two compared states relaxed and with the full k-points, the best other state (spins opposed in half of the pairs at 4.11 Å, half at 7.12 Å and half at 9.18 Å) lies within 0.1 meV per Pu of it. The gap depends on the order: in r²SCAN+rVV10 and on the same k-points, another state, with opposed spins and no net moment, has a gap that is 0.23 eV wider. The list leaves out further states, from +0.9 up."]}}